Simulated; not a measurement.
{"formula": "TiCuZnSn", "space_group": "Pmmm", "property": "electric field gradients and quadrupole couplings", "method": {"name": "r²SCAN", "program": "dft", "known_error": "In our tests on 74 crystals, 83 quadrupole couplings of various elements lay typically 10% from the measured ones, and within 25% four times in five, though small ones can be far off."}, "notes": ["The gradients are for atoms at rest. Vzz is the tensor's principal value of largest size. A coupling is the size of eQVzz/h, for the isotope's tabulated quadrupole moment Q (Stone, IAEA, INDC(NDS)-0833, 2021).", "Spin–orbit coupling is left out, which can move the gradients at and beside Sn. In our tests it moved some heavy elements' by next to nothing, and Bi's in Bi₂Se₃ by over half."], "caution": "Some of these results are doubtful; see the notes after them.", "values": {"sites": {"Ti": {"Vzz_1e21_V_per_m2": -1.09, "asymmetry": 0.41, "isotope": "49Ti", "quadrupole_coupling_size_MHz": 6.51, "highest_NQR_line_MHz": 1.37}, "Cu": {"Vzz_1e21_V_per_m2": 2.7, "asymmetry": 0.46, "Vzz_axis": "along a", "isotope": "63Cu", "quadrupole_coupling_size_MHz": 14.4, "highest_NQR_line_MHz": 7.44}, "Zn": {"Vzz_1e21_V_per_m2": 4.14, "asymmetry": 0.75, "isotope": "67Zn", "quadrupole_coupling_size_MHz": 12.2, "highest_NQR_line_MHz": 3.36}, "Sn": {"Vzz_1e21_V_per_m2": 17.7, "asymmetry": 0.19}}}, "structure": {"cell": {"a": 3.905, "b": 4.011, "c": 4.057}, "sites": [["Ti", "1a", 0, 0, 0], ["Cu", "1g", 0, 0.5, 0.5], ["Zn", "1d", 0.5, 0, 0.5], ["Sn", "1f", 0.5, 0.5, 0]], "relaxed_in": "r²SCAN", "starting_structure": "a calculated one from the Alexandria database"}, "ground_state": {"method": "r²SCAN", "program": "dft", "energy_above_hull_meV_per_atom": 45, "magnetic_order": "none"}, "notes_on_the_results": {"notes": ["By Löwdin's projections, Cu's d orbitals hold 9.75 electrons, and dxy + dx²−y² − (dxz + dyz)/2 − dz² is −0.02, with z along the axis of Vzz. These counts move charge from anions to cations, so they compare only between sites with like neighbours, and to about 0.03 electron. A positive imbalance makes Vzz more positive, but uneven p orbitals, which aren't counted, often outweigh it.", "At Ti, Zn and Sn, a coarser mesh of k-points may change the gradient by up to a quarter, or by 0.04 × 10²¹ V/m² where it is small."]}, "run_times": {"this_property": ["r²SCAN single point with electric field gradients, 2 runs (4 atoms): 19 s (6,240 k-points) and 26 s (15,960 k-points) on 16 vCPUs.", "r²SCAN single point (4 atoms, 3,380 k-points): 32 s on 4 vCPUs (AMD EPYC).", "Together these used 14 vCPU-minutes."]}}